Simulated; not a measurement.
{"formula": "MnCrF4", "space_group": "P2_1/c", "property": "lattice thermal conductivity", "of": {"temperature_K": 300}, "method": {"name": "the phonons' Boltzmann equation with three-phonon, four-phonon and isotope scattering but none by spins, and wave-like tunnelling between branches, on forces from r²SCAN+U", "program": "The DFT code, phono3py 4.13 and FourPhonon 1.3, with our own scripts for the force constants", "known_error": "In our test of r²SCAN near 300 K on 7 crystals with such strongly damped phonons, it was typically a factor of 1.4 from the measured value, and mostly too low. None of those was a metal or a magnet, or held hydrogen."}, "notes": ["The crystal is taken as perfectly ordered, and any mixing of its elements on one kind of site, as in a solid solution, would usually lower the conductivity, and greatly if their masses differ widely.", "The conductivity is a mean over directions, for the perfect lattice as it is at 0 K, whether or not that survives to this temperature.", "The force constants were fitted to the forces in 118 randomly displaced supercells, with Born charges found by perturbation theory with PBEsol+U, on the crystal as relaxed in that, with a U of 2.8 eV on Cr and 3.9 eV on Mn.", "The forces are those of the antiferromagnetic state that was calculated, at 0 K. Heat that the spins carry is left out, and so is their scattering of phonons. That scattering would lower the lattice's part, above all where the spins are disordered. In our test at 300 K, MnF₂, MnO and MnTe, and NiO and Fe₂O₃ with a U, came out at 0.7 to 1.4 times their measured conductivities, but Cr₂O₃ at 3.4 times.", "The strongest bonds set the cubic forces' share, which says little of a loosely held atom.", "The carriers' medians are weighted by the heat that each mode carries, and that of the free path needn't be the product of the other two. These medians follow whichever modes still carry the heat, so more scattering can raise them.", "Branches are counted from the lowest at each wavevector.", "The phonons' mesh has 891 wavevectors, and a listed mode's share of the heat is that of all its equivalent wavevectors together. The modes nearest Γ also stand for the longer waves that the mesh misses, so their shares, and those of the lowest frequencies, depend on the mesh. The four-phonon rates are sampled at random, so the lifetime and share of a mode that is scattered mostly that way can be far off.", "Tunnelling between branches is in the conductivity, and is left out of the shares of the heat and of the medians.", "An element's sites are numbered in the order in which the structure lists them.", "The heat capacity and the diffusivity too are the vibrations' alone.", "Wavevectors q are in the reciprocal axes of the conventional cell.", "The remaining notes are on the crystal's structure and ground state.", "In our tests on five chlorides and bromides, the gap in r²SCAN with a U was up to 1.5 eV too narrow. We have tested no fluoride, whose gap may be several eV too narrow.", "r²SCAN+U can choose the wrong magnetic order, or give one to a crystal that really has none."], "caution": "Some of these results are doubtful; see the notes after them.", "structure": {"cell": {"a": 5.697, "b": 4.83, "c": 6.037, "beta": 109.39}, "sites": [["Mn", "2a", 0, 0, 0], ["Cr", "2d", 0.5, 0, 0.5], ["F", "4e", 0.1633, 0.186, 0.3437], ["F", "4e", 0.3364, 0.7068, 0.6189]], "relaxed_in": "r²SCAN+U (U = 1.7 eV on Mn and 1 eV on Cr)", "starting_structure": "a calculated one from the Alexandria database"}, "values": {"conductivity_W_per_m_K": 3.4, "conductivity_by_axis_W_per_m_K": {"a": 4.5, "b": 3.0, "c": 2.8}, "isotopically_pure_conductivity_W_per_m_K": 3.4, "conductivity_in_100_nm_grains_W_per_m_K": 3.0, "conductivity_by_axis_within_one_100_nm_grain_W_per_m_K": {"a": 4.0, "b": 2.6, "c": 2.3}, "frequency_below_which_heat_is_carried_in_100_nm_grains_cm-1": {"50%": 74, "90%": 233}, "percent_of_heat_by_the_lowest_three_branches_in_100_nm_grains": 56, "lattice_thermal_diffusivity_mm2_per_s": 1.3, "isochoric_heat_capacity_MJ_per_m3_K": 2.75, "heat_carriers": {"median_free_path_nm": 9.3, "median_speed_km_per_s": 2.5, "median_lifetime_ps": 3.2, "percent_of_heat_capacity_that_carries_half_the_heat": 2.0}, "frequency_below_which_heat_is_carried_cm-1": {"50%": 65, "90%": 203}, "percent_of_heat_by_frequency_cm-1": {"0 to 50": 38, "50 to 100": 34, "100 to 150": 11, "150 to 200": 7, "200 to 250": 3, "250 to 300": 2, "300 to 350": 2, "over 350": 4}, "percent_of_heat_by_branch": {"1": 33, "2": 21, "3": 7, "4": 5, "5": 4, "6": 4, "7 to 36": 25}, "modes_that_carry_the_most_heat": [{"branch": 1, "at": "q = (0, 1/11, 1/9)", "equivalent_wavevectors": 4, "frequency_cm-1": 20, "speed_km_per_s": 2.8, "lifetime_ps": 35, "percent_of_heat": 1.7}, {"branch": 1, "at": "q = (1/9, 1/11, −1/9)", "equivalent_wavevectors": 4, "frequency_cm-1": 16, "speed_km_per_s": 2.7, "lifetime_ps": 34, "percent_of_heat": 1.6}, {"branch": 1, "at": "q = (1/9, 0, 0)", "equivalent_wavevectors": 2, "frequency_cm-1": 18, "speed_km_per_s": 2.8, "lifetime_ps": 52, "percent_of_heat": 1.5}, {"branch": 1, "at": "q = (0, 0, 1/9)", "equivalent_wavevectors": 2, "frequency_cm-1": 15, "speed_km_per_s": 2.3, "lifetime_ps": 73, "percent_of_heat": 1.4}, {"branch": 2, "at": "q = (1/9, 1/11, 0)", "equivalent_wavevectors": 4, "frequency_cm-1": 29, "speed_km_per_s": 3.3, "lifetime_ps": 16, "percent_of_heat": 1.1}, {"branch": 2, "at": "q = (0, 1/11, 1/9)", "equivalent_wavevectors": 4, "frequency_cm-1": 30, "speed_km_per_s": 3.4, "lifetime_ps": 15, "percent_of_heat": 1.1}, {"branch": 1, "at": "q = (0, 1/11, 0)", "equivalent_wavevectors": 2, "frequency_cm-1": 16, "speed_km_per_s": 2.5, "lifetime_ps": 44, "percent_of_heat": 1.1}, {"branch": 3, "at": "q = (0, 0, 1/9)", "equivalent_wavevectors": 2, "frequency_cm-1": 36, "speed_km_per_s": 5.7, "lifetime_ps": 8.5, "percent_of_heat": 1.0}], "heat_capacity_weighted_anharmonic_linewidth_percent_of_frequency": 4.5, "cubic_forces_at_classical_thermal_displacements_percent_of_harmonic": 22, "four_phonon_percent_of_heat_carrying_phonons_scattering": 17, "tunnelling_percent_of_conductivity": 17}, "ground_state": {"method": "r²SCAN+U", "program": "dft", "energy_above_hull_meV_per_atom": 15, "magnetic_order": "antiferromagnetic"}, "notes_on_the_results": {"notes": ["The conductivity would be 21% higher without four-phonon scattering, and unchanged in the relaxation-time approximation.", "Our own correction for the longest sound waves, which phono3py's mesh samples poorly, gives 7% of the conductivity.", "The grains' walls are taken to scatter every phonon. The conductivity in grains includes 0.58 W/(m K) of tunnelling, which was calculated again with the walls' scattering added to the modes' widths. The values by axis within one grain include tunnelling.", "Tunnelling isn't calculated again for the mean values without four-phonon scattering and with one isotope of each element, but is held at 0.58 W/(m K).", "By the fitted force constants, the lowest optical mode at Γ is 48 cm⁻¹, with 100% of its kinetic energy on F (64% on F2 and 36% on F1); and the lowest mode of the waves that double the cell, at q = (0, 0, 1/2), is 59 cm⁻¹, moving the atoms mostly along a, with 42% of its kinetic energy on F (24% on F2 and 18% on F1), 30% on Cr and 28% on Mn. A mode can be low because its atoms are heavy, so these shares needn't show which atom is held most loosely.", "At 300 K its phonons are strongly damped. Heat then also shifts their frequencies, which is left out, and can change the value by a third or more.", "A separate calculation of its harmonic spectrum, by frozen waves, found no imaginary mode at its own wavevectors.", "The remaining notes are on the crystal's structure and ground state.", "The lowest calculated mixture of competing phases rests on the fitted energy of Cr, with which that metal's compounds are usually off by 0.1 eV for each of its atoms, and seldom by over 0.3. Alloys and other metal-rich compounds of Cr are left out in r²SCAN+U, and one of them might lower the mixture."]}, "run_times": {"this_property": ["Drawing of randomly displaced supercells: 1 s on 4 vCPUs (AMD EPYC).", "r²SCAN+U single point, 90 runs (spin-polarised): from 10 s (48 atoms, 6 k-points) to 35 s (60 atoms, 2×2×2 k-mesh) on 16 vCPUs (AMD EPYC), summing to 32 min.", "r²SCAN+U single point, 32 runs (spin-polarised): from 31 s (36 atoms, 6 k-points) to 41 s (36 atoms, 2×2×2 k-mesh) on 4 vCPUs (AMD EPYC), summing to 20 min.", "PBEsol+U single point, 4 runs (12 atoms, spin-polarised): from 9 s (36 k-points, light settings) to 13 s (60 k-points) on 4 vCPUs (AMD EPYC), summing to 42 s.", "PBEsol+U single point (12 atoms, 240 k-points, spin-polarised): 16 s on 16 vCPUs (AMD EPYC).", "PBEsol+U search for the lowest filling of the orbitals, 2 runs (12 atoms, 3×3×3 k-mesh, spin-polarised, light settings): 9 to 10 s each on 4 vCPUs (AMD EPYC).", "PBEsol+U relaxation (12 atoms, 60 k-points, spin-polarised, 6 steps): 13 s on 16 vCPUs (AMD EPYC).", "PBEsol+U single point with band energies, 2 runs (12 atoms, 240 k-points, spin-polarised): 13 s (bands at 16 k-points) and 23 s (bands at 206 k-points) on 16 vCPUs (AMD EPYC).", "PBEsol+U DFPT permittivity and Born charges with their ground state (12 atoms, 100 k-points, further k-points of its own for the field's response, spin-polarised): 42 s on 16 vCPUs (AMD EPYC).", "phono3py and FourPhonon, phonon Boltzmann transport with three-phonon scattering and randomly sampled four-phonon processes, after a fit of force constants to given forces (12 atoms, 891 three-phonon q-points): 8.5 min on 16 vCPUs (AMD EPYC).", "Together these used 13 vCPU-hours."]}}